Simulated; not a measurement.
{"formula": "Sc5Pd6Ga", "space_group": "Immm", "property": "orbital make-up of the electronic states", "method": {"name": "r²SCAN, with Löwdin's projections of the states", "program": "our DFT code", "known_error": "In our tests on 61 crystals, our DFT code and VASP agreed within 0.05 eV on a centre and 1 point on a share nine times in ten, but another choice of orbitals often changes a share by 10 to 60% of itself, and typically moves a centre by 0.1 eV, or by 0.3 for an early metal's d and 0.7 for a metal's p."}, "notes": ["Our DFT code projects the states on free atoms' orbitals, made orthogonal by Löwdin's method, and our own script averages over energy, so counts and shares are approximate.", "A shell's centre is the mean energy of the middle 80% of its filled states, over all its element's atoms, and its marks are the means around their 10% and 90% points. Its count includes its share of the bonds, so a formally empty shell has one too.", "Energies are from the Fermi level, and states are counted down to −12 eV, or −17 for Sc 3d, Ga 4s and Ga 4p. A shell may have gaps between its marks, so its centre is a mean and needn't be a level. Weight in a distant band can pull a mark far out, and the centre too.", "Densities of states are of both spins, and are converged to about 5%, except beside narrow peaks and in dips. Those at the Fermi level are averaged over about 0.1 eV, so beside a steep edge they take in its tail.", "The rest of the states lies in shells that aren't named, such as most elements' outer s, or in no orbital, as between the atoms. Most metals' empty p shells aren't projected on, so their neighbours' counts and shares take in part of that weight.", "The d shell of Sc is wide enough to take in part of the neighbours' states, so its weight in the filled states and at the Fermi level can be too high."], "values": {"filled_shells": {"Sc 3d": {"electrons_per_atom": 1.7, "centre_eV": -2.58, "lower_mark_eV": -4.7, "upper_mark_eV": -0.3}, "Pd 4d": {"electrons_per_atom": 9.3, "centre_eV": -3.69, "lower_mark_eV": -4.7, "upper_mark_eV": -2.5}, "Ga 4s": {"electrons_per_atom": 1.3, "centre_eV": -6.66, "lower_mark_eV": -8.1, "upper_mark_eV": -1.6}, "Ga 4p": {"electrons_per_atom": 2.5, "centre_eV": -3.03, "lower_mark_eV": -5.3, "upper_mark_eV": -0.4}}, "states_at_the_fermi_level_per_eV_per_atom": 0.55, "mean_states_per_eV_per_atom_in_ranges_from_the_fermi_level": {"−1.5 to 0 eV": 0.46, "−0.3 to 0 eV": 0.52, "0 to 0.3 eV": 0.57, "0 to 1.5 eV": 0.92}, "shares_at_the_fermi_level_percent": {"Sc 3d": 48, "Pd 4d": 18, "Ga 4p": 8, "Ga 4s": 1, "the rest": 25}, "states_at_the_fermi_level_per_eV_per_atom_of_its_element": {"Sc 3d": 0.64, "Pd 4d": 0.19, "Ga 4s": 0.081, "Ga 4p": 0.52}}, "structure": {"cell": {"a": 4.601, "b": 6.557, "c": 13.737}, "sites": [["Sc", "2a", 0, 0, 0], ["Sc", "4i", 0, 0, 0.3413], ["Sc", "4j", 0.5, 0, 0.1698], ["Pd", "4h", 0, 0.2603, 0.5], ["Pd", "8l", 0, 0.2511, 0.1661], ["Ga", "2d", 0.5, 0, 0.5]], "relaxed_in": "r²SCAN", "starting_structure": "a calculated one from the Alexandria database"}, "ground_state": {"method": "r²SCAN", "program": "our DFT code", "energy_above_hull_meV_per_atom": 36, "magnetic_order": "none"}, "notes_on_the_results": {"notes": ["Within 1.5 eV of the Fermi level the density of states, per eV and atom and averaged over about 0.1 eV, is highest (1.42) at +1.15 eV. Within 1.5 eV of the Fermi level it is lowest (0.25) at −1.15 eV."]}, "run_times": {"this_property": ["Our DFT code, r²SCAN single point with density of states (12 atoms, 8×8×8 k-mesh, 15×15×15 k-mesh for the density of states): 67 s on 16 vCPUs (AMD EPYC)."]}}